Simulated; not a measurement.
{"formula": "FrBaNbS4", "space_group": "P2_1/m", "property": "spin–orbit splittings at the band edges", "method": {"name": "r²SCAN with spin–orbit coupling", "program": "dft", "known_error": "In our tests on 11 semiconductors with no atom heavier than tellurium, r²SCAN's split-off energies were typically 5% under the measured ones (in Carrier and Wei, arXiv:cond-mat/0403409), while its gaps are usually too narrow, and its spin splittings have had only one test against measurement (Sakano et al., arXiv:1205.3005)."}, "notes": ["The bands, and so the gap, were made self-consistent with spin–orbit coupling, with no atom moved.", "The crystal has an inversion, which with time reversal keeps every level twofold, so no band's spins are split.", "Coordinates of k are in the reciprocal axes of the conventional cell.", "The remaining notes are on the crystal's structure and ground state.", "Nearly all the compounds of Fr from which the hull is built are copies of like elements' compounds, so a missing competing phase is likelier than usual.", "The gap in r²SCAN+rVV10 is typically 20 to 30% too narrow, by our tests."], "caution": "The crystal's structure or ground state is in some doubt; see the notes after the results.", "values": {"r²SCAN_gap_without_the_coupling_eV": 2.59, "r²SCAN_gap_with_the_coupling_eV": 2.58, "valence_top_at": "zone-boundary point k = (0.5, 0, −0.5)", "conduction_bottom_at": "near k = (0.06, 0, −0.23)", "valence_spin_splitting_meV": 0, "valence_spin_splitting_coefficient_α_eV_Å": 0, "conduction_spin_splitting_meV": 0, "conduction_spin_splitting_coefficient_α_eV_Å": 0}, "structure": {"cell": {"a": 6.778, "b": 7.062, "c": 10.08, "beta": 111.02}, "sites": [["Fr", "2e", 0.1509, 0.25, 0.4122], ["Ba", "2e", 0.2833, 0.25, 0.973], ["Nb", "2e", 0.6707, 0.25, 0.7976], ["S", "2e", 0.8559, 0.25, 0.0374], ["S", "2e", 0.8962, 0.25, 0.6777], ["S", "4f", 0.5441, 0.0068, 0.2495]], "relaxed_in": "r²SCAN+rVV10", "starting_structure": "a guess, made by putting other elements into another crystal's structure, with its cell estimated from like compounds, by learned potentials and a fit to DFT's volumes"}, "ground_state": {"method": "r²SCAN+rVV10", "program": "dft", "energy_above_hull_meV_per_atom": 0, "magnetic_order": "none"}, "notes_on_the_results": {"notes": ["Without the coupling, neither edge is a threefold level that lies clear of the other bands, so no split-off energy is given.", "The remaining notes are on the crystal's structure and ground state.", "The crystal's relaxation moved far from the starting structure."]}, "run_times": {"this_property": ["r²SCAN single point (14 atoms, 24 k-points): 36 s on 4 vCPUs (Intel Xeon).", "r²SCAN single point (14 atoms, 90 k-points): 14 s on 16 vCPUs (Intel Xeon).", "r²SCAN single point with band energies, 3 runs (14 atoms, 24 k-points): from 19 s (bands at 48 k-points) to 26 s (bands at 76 k-points) on 16 vCPUs (Intel Xeon), summing to 64 s.", "r²SCAN single point with band energies (14 atoms, 24 k-points, bands at 10 k-points): 39 s on 4 vCPUs (Intel Xeon).", "r²SCAN+SOC single point with band energies (14 atoms, 24 k-points, with a search for the band edges over many further k-points): 17 min on 16 vCPUs (Intel Xeon).", "Together these used 5.1 vCPU-hours."]}}